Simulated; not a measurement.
{"step": "Si2H6* → SiH3SiH2* + H*", "covered_by": "Cl*, 10 in the cell, or 8.0 a nm²", "face": "tetragonal WSi₂(112)", "about": "Part of a network of reactions for the thermal atomic layer deposition of WSi2 on itself. The slab was cut from the crystal at rev-vdW-DF2's lattice (a = 3.226, c = 7.858 Å), and is 8.4 Å thick, with its lowest 57% of atoms held and Si outermost. In rev-vdW-DF2 it had the lowest surface energy of 19 endings of 9 low-index faces that aren't polar, each in its smallest cell, at chemical potentials midway between those of the film's equilibria with its two neighbouring solids. In rev-vdW-DF2's tests of this slab with Cl, CO and an adatom, a finer k-mesh than the energies' moved an energy of adsorption by up to 0.005 eV (0.3%), a wider cell (where the site was the same) by 0.04 eV (2.4%), and more held layers by 0.09 eV (5.5%), where the percentages are of those energies' mean size. Its outer atoms shift off their symmetric places, in patterns that lie within 0.02 eV a cell of one another. The film is taken to be this form of the crystal, though it may grow in another, or be amorphous.", "method": "Plane-wave PAW DFT in our DFT code. rev-vdW-DF2 made the structures and vibrations, from starts that learned potentials proposed, and r²SCAN+rVV10, optB88-vdW and RPBE are single points on those structures. optB88-vdW is close kin to rev-vdW-DF2, so their agreement shows little. RPBE has no dispersion, so it binds large fragments too weakly, to the slab and to each other. A star marks what is adsorbed. Energies are electronic, with no zero-point energy unless they say so. PET-MAD ran with D3 dispersion. The slab is W24Si60, with its lowest 48 atoms held, in a cell of 1.24 nm² by 27.5 Å, with a dipole correction. Its k-mesh is 2×2 shifted for structures and 3×3 for energies, which are extrapolated from a Gaussian smearing of 0.2 eV. Each energy had a search for lower electronic states. rev-vdW-DF2's also tested for a magnet, and the other methods have spin only where it found one. In a bond or a structure the slab's atoms are marked (s) and the layer's (l), and z is from the slab's highest atom under the layer alone. Atoms count as bonded within 1.22 times the sum of their covalent radii plus 0.1 Å, and hollows of different stacking aren't told apart. Wavenumbers are with the slab held still, so by the reduced mass the stretch of a bond to one of its atoms is too low, by up to about half where that atom is much the lighter. The layer is held still too, so the stretch of a heavy atom's bond to one of its light atoms can be several times too low. The layer's copies are spectators, and whatever the equation names is added to them. Every structure has that same count, which stay whole on the slab but are arranged anew, and its energy is taken against the layer alone, as its own search arranged it, which needn't be the lowest way. What is added can squeeze the spectators into the rest of a small cell, which can cost more than on a wide face at this coverage. Only a metal atom that is added, bare or in a complex, may bond to spectators, and not if one of its ligands is their like. Any other bond to one counts as another species, and so as another step. Whether such a layer would form, or last at a process's temperature, isn't tested here. Each reactant and product is at its lowest found, in a cell of its own with the whole layer. But Si2H6* was sought by landing the free molecule, so a lower form may lie behind a barrier. A path may pass through such a form, and the values still count from the given one.", "the_layer_alone_in_rev-vdW-DF2": {"copies_by_their_bonds": {"Cl to 1 Si": 9, "Cl to 1 Si and 1 W": 1}, "it_rebuilds_the_face": "It moves atoms of the slab by up to about 1.8 Å."}, "search": "The learned potential PET-MAD began 18 scans and 40 guesses with the bonds half made, tried tops in 64 further arrangements of the spectators, and refined the lowest. DFT tried 2 of its lowest paths, and a lower one may exist. Moves between sites, of the spectators too, are taken to be faster than the step.", "known_errors": ["Against 15 barriers of small molecules on Ru, Rh, Ir and NiAl, derived from measurements (three are those of functionals that match molecular beams, one of them RPBE), the mean absolute error was 0.41 eV (46% of the mean size) in rev-vdW-DF2, 0.50 (55%) in r²SCAN+rVV10, 0.35 (39%) in optB88-vdW and 0.16 (18%) in RPBE. On average rev-vdW-DF2 put the 7 from the gas 0.56 eV (77%) too low, the 5 splittings on the surface 0.29 eV (31%) too low and the 3 recombinations 0.28 eV (22%) too high. In rev-vdW-DF2, 29 differences between them of over 0.2 eV (0.87 on average) were 58% off, and 86% had the right sign. So rev-vdW-DF2 missed our pass mark (0.2 eV and 25%, with differences under 50% off and 85% right in sign). RPBE met it. Trends between faces are barely tested. No measured case had a halogen, a precursor or a large ligand, or was on Mo or a silicide.", "That check is of clean faces. Among spectators only two values were checked, water's binding among O on Ru and CO's barrier to burning among O on Rh (with 0.44 of a layer, against the measured 0.5), and the mean absolute error was 0.18 eV (20% of the mean size) in rev-vdW-DF2, 0.33 (37%) in r²SCAN+rVV10, 0.18 (21%) in optB88-vdW and 0.27 (30%) in RPBE. These are too few for a pass.", "A lower arrangement may exist. A fragment that is no step's reactant has seldom had such a start.", "Of 161 random states and tops on covered faces, a search twice as long from another seed found one lower by over 0.1 eV for 29 (18%), by 1.12 eV at most, and only a higher one for 25. It found one for 1 of the 2 that had none.", "In 14 random cases with no spin in the narrower cells, VASP's r²SCAN+rVV10 gave the saddles' heights over their two ends within 0.008 eV of this program's on average (1.0% of their mean size), and 0.04 eV at worst."], "outcome": "The top is a saddle that was converged on DFT's forces, with a negative curvature along its mode. DFT relaxations from its two sides gave the structures before and after it. Those could stop at 0.05 eV/Å, so either may be a shelf and no true minimum.", "top_above_the_reactants_eV": {"covered": {"rev-vdW-DF2": 0.54, "r²SCAN+rVV10": 0.49, "optB88-vdW": 0.88, "RPBE": 1.5, "range": "1.01 eV, 118% of their mean size (0.39 eV without RPBE)"}, "clean": {"rev-vdW-DF2": 0.28, "r²SCAN+rVV10": 0.3, "optB88-vdW": 0.38, "RPBE": 0.4}}, "top_above_the_free_molecule_eV": {"covered": {"r²SCAN+rVV10": 0.18, "optB88-vdW": 0.44, "RPBE": 1.74, "signs": "agree"}, "clean": {"rev-vdW-DF2": -0.11, "r²SCAN+rVV10": -0.08, "optB88-vdW": -0.09, "RPBE": 0.61}}, "top_above_the_products_eV": {"covered": {"r²SCAN+rVV10": 0.13, "optB88-vdW": 0.26, "RPBE": 0.1}, "clean": {"rev-vdW-DF2": 1.53, "r²SCAN+rVV10": 1.74, "optB88-vdW": 1.6, "RPBE": 1.66}}, "reaction_energy_eV": {"covered": {"r²SCAN+rVV10": 0.36, "optB88-vdW": 0.62, "RPBE": 1.39, "signs": "agree"}, "clean": {"rev-vdW-DF2": -1.25, "r²SCAN+rVV10": -1.44, "optB88-vdW": -1.22, "RPBE": -1.25}}, "rise_of_the_top_from_the_clean_face_eV": {"r²SCAN+rVV10": 0.26, "optB88-vdW": 0.53, "RPBE": 1.13, "signs": "agree"}, "rates": {"about": "By transition-state theory, at kT/h over the highest in free energy of the top and the two sides, with no tunnelling, diffusion or count of equivalent paths. Where two fragments meet, a constant is per site, and is to be multiplied by both coverages. The adsorbate's atoms vibrate harmonically on a rigid slab, with imaginary modes and those under 50 cm⁻¹ raised to that, which understates the entropy of what is loosely bound. They leave out the layer's own vibrations and the entropy of its arrangements.", "°C": [200, 300, 400], "forward": {"rev-vdW-DF2_zero_point_change_to_the_top_eV": -0.01, "rev-vdW-DF2_prefactor_over_the_top_at_300_°C_per_s": "2.1e+10", "log10_rate_constant_per_s": {"rev-vdW-DF2": [4.7, 5.7, 6.3], "r²SCAN+rVV10": [5.3, 6.1, 6.7], "optB88-vdW": [1.1, 2.7, 3.8], "RPBE": [-5.4, -2.7, -0.8], "range": [10.7, 8.8, 7.5], "range_without_RPBE": [4.2, 3.4, 2.9]}}, "backward": {"rev-vdW-DF2_zero_point_change_to_the_top_eV": -0.01, "rev-vdW-DF2_prefactor_over_the_top_at_300_°C_per_s": "9.6e+11", "log10_rate_constant_per_s": {"rev-vdW-DF2": [11.5, 11.6, 11.6], "r²SCAN+rVV10": [10.7, 10.9, 11.1], "optB88-vdW": [9.4, 9.8, 10.1], "RPBE": [11.0, 11.2, 11.3], "range": [2.1, 1.8, 1.5], "range_without_RPBE": [2.1, 1.8, 1.5]}}, "from_the_gas": {"about": "Of an ideal gas that is trapped at every collision, and then either leaves or takes this step, on 15 sites a nm². It assumes a free way to where the path begins, which may be a ready hole in the layer, so the real chance may be orders of magnitude lower.", "collisions_per_site_and_s_at_10_Pa": [10000.0, 9300.0, 8600.0], "log10_chance_per_collision_if_the_way_in_is_free": {"rev-vdW-DF2": [-7.5, -7.0, -6.5], "r²SCAN+rVV10": [-7.0, -6.6, -6.2], "optB88-vdW": [-9.8, -8.9, -8.2], "RPBE": [-23.6, -20.3, -17.9], "range": [16.6, 13.7, 11.7], "range_without_RPBE": [2.8, 2.3, 2.0]}}}, "in_rev-vdW-DF2": {"apart": {"Si2H6*": "it lies clear of the slab", "H*": "H to 1 Si", "SiH3SiH2*": "Si to 1 Si"}, "along_the_path": {"before": {"eV_against_the_top_on_the_structures_mesh": -0.04, "parting_Si1–H4_Å": 1.63, "bonded": "H to 1 W"}, "top": {"eV_against_the_top_on_the_structures_mesh": 0.0, "parting_Si1–H4_Å": 1.8, "bonded": "Si to 1 Si and 1 W; H to 1 W"}, "after": {"eV_against_the_top_on_the_structures_mesh": -0.2, "parting_Si1–H4_Å": 2.6, "bonded": "Si to 2 Si and 1 W; H to 1 Si; H to 1 Si and 1 W"}}, "at_the_top": {"bonds_to_the_slab_Å": {"Si1–Si(s)": [2.63], "Si1–W(s)": [2.79], "H4–W(s)": [1.8]}, "own_bonds_Å": {"Si1–H2": 1.49, "Si1–H3": 1.54, "Si1–H4": 1.8, "Si1–Si5": 2.37, "Si5–H6": 1.49, "Si5–H7": 1.49, "Si5–H8": 1.48}, "bader_charge_e": -0.01, "bader_charges_e": {"Si1": 1.44, "H2": -0.63, "H3": -0.66, "H4": -0.42, "Si5": 2.15, "H6": -0.64, "H7": -0.63, "H8": -0.63}, "work_function_eV": {"the_layer_alone": 5.82, "with_it": 5.39}, "wavenumbers_cm-1": "31 91 107 175 183 205 401 412 510 521 584 678 731 779 843 864 903 917 1593 1870 2133 2148 2165 2212", "to_the_nearest_spectators_Å": ["H3–Cl(l) 2.62", "H8–Cl(l) 2.72", "H2–Cl(l) 2.78"], "structure_Å": "Si1 0.00 0.00 0.41; H2 -1.45 -0.34 0.30; H3 0.02 1.54 0.35; H4 1.31 -0.96 -0.36; Si5 0.51 -0.23 2.71; H6 0.84 1.14 3.21; H7 -0.79 -0.67 3.28; H8 1.59 -1.18 3.07; W(s) 0.96 -0.73 -2.11; Si(s) 0.14 1.68 -1.60; Cl(l) -0.75 3.92 1.11; Cl(l) 3.30 -2.26 1.24; Cl(l) -3.75 1.02 1.06"}}, "notes": ["The two faces' tops are bound in unlike ways, so their difference includes a change of path.", "In RPBE the reactant lies above the free molecule at this structure, so barriers and rates from that state mean little there."], "doubts": ["The barrier to getting through the layer from the gas has no estimate here, and may be what limits this step.", "Some of these results are doubtful; see the notes after them."], "notes_on_the_results": {"doubts": ["Si2H6*, with the layer, moves an atom of the slab by about 1.77 Å, so it doesn't simply lie on the face as that was cut.", "H*, with the layer, moves an atom of the slab by about 1.74 Å, so it doesn't simply lie on the face as that was cut.", "SiH3SiH2*, with the layer, moves an atom of the slab by about 1.75 Å, so it doesn't simply lie on the face as that was cut.", "On a rigid slab the saddle has no imaginary mode, so its lowest one is left out of the rates.", "The top, with the layer, moves an atom of the slab by about 1.84 Å, so it doesn't simply lie on the face as that was cut."]}, "run_times": ["a search for a fragment's layers with the learned potential PET-MAD (102 atoms): 2,910 s on 16 vCPUs (AMD EPYC).", "anneals by molecular dynamics, and relaxations with a learned potential, and not DFT (94 atoms): 142 s on one shared H100.", "relaxations with a learned potential, and not DFT (94 atoms): 2 s on one shared H100.", "rev-vdW-DF2 relaxation of a slab in our DFT code, 5 runs (94 atoms): 66 to 220 s each on 16 vCPUs (AMD EPYC, Intel Xeon).", "rev-vdW-DF2 single point on a slab in our DFT code, with a search for lower electronic states, 4 runs (94 to 102 atoms): 36 to 281 s each on 16 vCPUs (AMD EPYC, Intel Xeon).", "a search for a fragment's poses with the learned potential PET-MAD (92 atoms): 310 s on 16 vCPUs (AMD EPYC).", "a search for a step's saddles with the learned potential PET-MAD, 2 runs (92 to 102 atoms): 1,380 to 1,399 s each on 16 vCPUs (AMD EPYC, Intel Xeon).", "a search for a fragment's poses among spectators with the learned potential PET-MAD (102 atoms): 583 s on 16 vCPUs (AMD EPYC).", "rev-vdW-DF2 search for a saddle and its ends in our DFT code, with the learned potential PET-MAD choosing the steps (102 atoms): 538 s on 16 vCPUs (AMD EPYC).", "r²SCAN+rVV10 single point on a slab in our DFT code, with a search for lower electronic states, 2 runs (94 to 102 atoms): 123 to 124 s each on 16 vCPUs (AMD EPYC).", "optB88-vdW single point on a slab in our DFT code, with a search for lower electronic states, 2 runs (94 to 102 atoms): 36 to 44 s each on 16 vCPUs (AMD EPYC).", "RPBE single point on a slab in our DFT code, with a search for lower electronic states, 2 runs (94 to 102 atoms): 32 to 33 s each on 16 vCPUs (AMD EPYC).", "rev-vdW-DF2 force constants of an adsorbate by finite differences in our DFT code, 2 runs (102 atoms): 252 to 449 s each on 16 vCPUs (AMD EPYC, Intel Xeon)."]}